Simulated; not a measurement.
{"formula": "VRuAs", "space_group": "P-62m", "property": "Mössbauer parameters", "of": {"nucleus": "99Ru"}, "method": {"name": "r²SCAN", "program": "dft", "known_error": "In our tests its isomer shifts missed 11 measured ones by 0.06 mm/s on average, of a range of 1.9."}, "notes": ["The parameters are for atoms at rest. Velocities are for the γ ray of 89.4 keV. The coupling is eQVzz, for the excited level's tabulated quadrupole moment Q of +231 mb (Stone, IAEA, INDC(NDS)-0833, 2021).", "The hyperfine field rests on the calculated magnetic order, leaves out its orbital and dipolar parts, which can be as large, and isn't given as a value. In our tests on two oxides, with parallel spins, it was 0.9 and 2.9 times the measured one.", "The isomer shift is against Ru metal, from the density at the nucleus by a straight line that is fitted to the measured shifts of 11 sites. Four of those are complex ions, which we calculated in salts of our own choice. We haven't compared this nucleus's calculated couplings with measured ones.", "The gradients are those of the magnetic state, whose order, uneven filling of the orbitals or slight distortion can give a site a gradient or an asymmetry that the structure's symmetry forbids.", "Where the asymmetry is near 1, the signs and Vzz's axis say little.", "A range runs over a site's atoms, which the magnetic state makes differ.", "The remaining notes are on the crystal's structure and ground state.", "A non-collinear magnetic order, of which none was calculated, may be lower.", "r²SCAN can give a metal moments that are too large, or that the real one lacks, and can choose the wrong order.", "r²SCAN's large moments on V made several metals' volumes over 5% too large in our tests."], "caution": "The crystal's structure or ground state is in some doubt; see the notes after the results.", "values": {"sites": {"Ru": {"isomer_shift_mm_per_s": -0.43, "quadrupole_coupling_mm_per_s": {"from": -0.16, "to": 0.15}, "Vzz_1e21_V_per_m2": {"from": -2.03, "to": 1.88}, "asymmetry": {"from": 0.71, "to": 0.88}, "contact_hyperfine_field_T": null}}}, "structure": {"cell": {"a": 6.341, "c": 3.779}, "sites": [["V", "3f", 0.4114, 0, 0], ["Ru", "3g", 0.7491, 0, 0.5], ["As", "1a", 0, 0, 0], ["As", "2d", "1/3", "2/3", 0.5]], "relaxed_in": "r²SCAN", "starting_structure": "a calculated one from the Open Quantum Materials Database"}, "ground_state": {"method": "r²SCAN", "program": "dft", "energy_above_hull_meV_per_atom": 30, "magnetic_order": "antiferromagnetic"}, "notes_on_the_results": {"notes": ["At Ru the calculation gives a contact hyperfine field of size 7.8 to 9.3 T.", "By Löwdin's projections, Ru's d orbitals hold 7.52 electrons, and dxy + dx²−y² − (dxz + dyz)/2 − dz² is −0.01, with z along the axis of Vzz. These counts move charge from anions to cations, so they compare only between sites with like neighbours, and to about 0.03 electron. A positive imbalance makes Vzz more positive, but uneven p orbitals, which aren't counted, often outweigh it.", "The remaining notes are on the crystal's structure and ground state.", "The crystal lies 30 meV per atom above another structure of this formula, one from OQMD in space group F-43m.", "In its magnetic order, a distortion strains the crystal by up to 0.4% and shifts atoms by up to 0.03 Å, which is averaged out in the structure that is given."]}, "run_times": {"this_property": ["r²SCAN single point with electric field gradients, 2 runs (18 atoms, spin-polarised): 3.7 min (352 k-points) and 5.7 min (672 k-points) on 16 vCPUs (Intel Xeon).", "r²SCAN single point (18 atoms, 352 k-points, spin-polarised): 4.1 min on 16 vCPUs (Intel Xeon).", "Together these used 3.6 vCPU-hours."]}}